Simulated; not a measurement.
{"formula": "Ba2AgZn4In3", "space_group": "P-4m2", "property": "relaxed structure and formation energy", "method": {"name": "r²SCAN", "program": "dft", "known_error": "On alloys and other crystals with few anions or none in our tests, it missed measured formation enthalpies by 0.05 eV per atom and volumes by 1.5% on average. Its competing phases and elements may have used any of our builds. Put on one zero, their energies agreed within 0.13 meV per atom in nine of ten, but about one magnetic run in fifty ended in another state."}, "notes": ["A learned potential took the relaxation's first steps, and DFT finished it. No distortion of lower symmetry was looked for, except any that an order of spins or orbitals brings, so the crystal may be unstable against one.", "The hull is built from a list of measured and predicted phases of these elements, in the same method. Most of those were relaxed by a learned potential and then loosely by DFT, which in a few left the potential's cell as it was.", "In our tests the cohesive energies of 22 transition metals missed by 0.4 eV per atom on average, and a compound carries its elements' errors in proportion.", "The states at the Fermi level are averaged over about 0.1 eV.", "A label such as Zn1 counts that element's sites, in the structure's order.", "The formation energy is relative to bcc Ba, fcc Ag, hcp Zn and tetragonal In.", "Our list of phases has no other structure of this formula, so none was compared."], "values": {"formation_energy_eV_per_atom": -0.339, "energy_above_hull_meV_per_atom": 69, "cohesive_energy_eV_per_atom": 2.34, "band_gap_eV": 0.0, "states_at_fermi_level_per_eV_per_atom": 0.39, "unenhanced_sommerfeld_coefficient_mJ_per_K2_per_mol_of_atoms": 0.91, "density_g_per_cm3": 6.56, "volume_Å3_per_atom": 25.01, "magnetic_order": "none", "dimensions_of_bonding": 3, "is_polar": false, "nearest_neighbours_Å": {"Ag–Zn": 2.73, "Zn–In": 2.73, "Ba–Zn": 3.62}, "neighbours": {"Ba": "8 Zn (4 at 3.62 and 4 at 3.67 Å), 6 In (4 at 3.62 and 2 at 3.66 Å) and 2 Ag at 3.66 Å", "Ag": "4 Zn at 2.73 Å, 4 In at 3.37 Å and 4 Ba at 3.66 Å", "Zn1 and Zn2": "4 In at 2.77 Å, 4 Zn at 3.37 Å and 4 Ba at 3.62 Å", "Zn3": "2 Ag at 2.73 Å, 3 In (2 at 2.73 and 1 at 2.75 Å) and 4 Ba at 3.67 Å", "In1": "4 Zn at 2.73 Å, 4 Ag at 3.37 Å and 4 Ba at 3.66 Å [distorted cuboctahedron]", "In2": "5 Zn (1 at 2.75 and 4 at 2.77 Å) and 4 Ba at 3.62 Å"}, "lowest_mixture_of_other_formulas": [{"formula": "BaIn2", "space_group": "Imma", "share_of_atoms": 0.45, "formation_energy_eV_per_atom": -0.655, "structure_is_from": "the Materials Project"}, {"formula": "BaZn13", "space_group": "Fm-3c", "share_of_atoms": 0.284, "formation_energy_eV_per_atom": -0.216, "structure_is_from": "the Materials Project"}, {"formula": "BaAg4Zn9", "space_group": "I4/mcm", "share_of_atoms": 0.153, "formation_energy_eV_per_atom": -0.174, "structure_is_from": "Alexandria"}, {"formula": "BaAg3Zn2", "space_group": "Cmcm", "share_of_atoms": 0.113, "formation_energy_eV_per_atom": -0.225, "structure_is_from": "OQMD"}], "energy_above_that_mixture_meV_per_atom": 69}, "structure": {"cell": {"a": 4.772, "c": 10.982}, "sites": [["Ba", "2g", 0, 0.5, 0.2523], ["Ag", "1a", 0, 0, 0], ["Zn", "1c", 0.5, 0.5, 0.5], ["Zn", "1d", 0, 0, 0.5], ["Zn", "2g", 0, 0.5, 0.8788], ["In", "1b", 0.5, 0.5, 0], ["In", "2g", 0, 0.5, 0.6285]], "relaxed_in": "r²SCAN", "before_relaxation": {"source": "a calculated one from the Alexandria database", "space_group": "P-4m2", "cell": {"a": 4.869, "c": 10.865}, "sites": [["Ba", "2g", 0, 0.5, 0.2532], ["Ag", "1a", 0, 0, 0], ["Zn", "1c", 0.5, 0.5, 0.5], ["Zn", "1d", 0, 0, 0.5], ["Zn", "2g", 0, 0.5, 0.8808], ["In", "1b", 0.5, 0.5, 0], ["In", "2g", 0, 0.5, 0.6286]]}}, "notes_on_the_results": {"notes": ["No lower state came from starting with parallel spins."]}, "run_times": {"relaxation_and_ground_state": ["The learned potential PET-MAD, first guess at the structure, which DFT may not use (10 atoms): 12 s on 4 vCPUs (AMD EPYC).", "r²SCAN single point, 5 runs (10 atoms): from 12 s (128 k-points, light settings) to 28 s (384 k-points) on 4 vCPUs (Intel Xeon), summing to 1.7 min.", "r²SCAN relaxation (10 atoms, 144 k-points, 5 steps): 27 s on 4 vCPUs (Intel Xeon).", "r²SCAN relaxation (10 atoms, 384 k-points, 4 steps): 14 s on 16 vCPUs (AMD EPYC).", "r²SCAN single point with band energies (10 atoms, 192 k-points, bands at 101 k-points): 14 s on 16 vCPUs (AMD EPYC).", "Together these used 17 vCPU-minutes."]}}